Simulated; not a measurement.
{"formula": "MnNi2PdN", "space_group": "P4/mmm", "property": "magnetic moments under pressure", "method": {"name": "r²SCAN, from cells of slightly less and more volume with the shape and atoms relaxed, at 0 K", "program": "dft", "known_error": "In our tests of r²SCAN on three strongly magnetic metals, the net moment's fall with pressure was within 12% of the measured one in two of them, but three times too small in YFe₂, and in 29 crystals whose d ln m/d ln V was 1 or more, another meta-GGA found no magnetic order in half, and typically differed by a factor of two in the rest."}, "notes": ["The remaining notes are on the crystal's structure and ground state.", "r²SCAN can give a metal moments that are too large, or that the real one lacks, and can choose the wrong order."], "caution": "The crystal's structure or ground state is in some doubt; see the notes after the results.", "values": {"log_moment_slope_with_log_volume": 0.7, "hydrostatic_bulk_modulus_GPa": 195}, "structure": {"cell": {"a": 3.784, "c": 3.939}, "sites": [["Mn", "1a", 0, 0, 0], ["Ni", "2e", 0, 0.5, 0.5], ["Pd", "1c", 0.5, 0.5, 0], ["N", "1b", 0, 0, 0.5]], "relaxed_in": "r²SCAN", "starting_structure": "a calculated one from the Alexandria database"}, "ground_state": {"method": "r²SCAN", "program": "dft", "energy_above_hull_meV_per_atom": 0, "magnetic_order": "ferromagnetic", "kind_of_order_is_decided_in_this_method": false}, "notes_on_the_results": {"notes": ["With 2% less and more volume (steps of 0.02 in ln V), and the shape and atoms relaxed, in the same magnetic order, the pressure changes by +4.08 and −3.71 GPa, which is a bulk modulus of 195 GPa. Each 1% of volume changes a by 0.32% and c by 0.36%.", "The integral of the spin density's size, which is 1.09 μB per atom, changes by −1.40% when squeezed and by +1.38% when stretched, so d ln m/d ln V is 0.70. The net moment changes by −0.061 and +0.058 μB per formula unit.", "The remaining notes are on the crystal's structure and ground state.", "The magnetic order is undecided, since the lowest states are too close to rank with confidence."]}, "run_times": {"this_property": ["r²SCAN relaxation in a fixed cell, 5 runs (5 atoms, 1,458 k-points, spin-polarised, 1 step): 7 to 13 s each on 16 vCPUs (AMD EPYC), summing to 47 s."]}}